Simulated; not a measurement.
{"formula": "KEuGeS4", "space_group": "P2_1", "property": "a first look at the phonon spectrum and its stability", "method": {"name": "harmonic phonons in a learned potential, starting from the crystal as relaxed in r²SCAN+rVV10", "program": "the learned potential PET-OMat", "settings": {"potential": "PET-OMat"}, "run_in": "PET-OMat", "by_quantity": ["standard entropy: PET-OMat, harmonic, on a structure that the potential relaxed and DFT didn't, at 298 K", "heat capacity: PET-OMat, harmonic, at constant volume, on a structure that the potential relaxed and DFT didn't, at 298 K", "highest phonon at Γ without LO–TO splitting: PET-OMat, harmonic, on a structure that the potential relaxed and DFT didn't"], "in_general": "The potential, and not DFT, relaxes the crystal. Force constants come from moving each atom in a supercell. A potential has no electric fields or spins, so the LO–TO splitting is missing. In PET-MAD, 14 of 217 non-magnetic crystals known at room temperature have imaginary modes, and nine in ten of the stable ones' entropies lie within 8% of measured ones (CRC Handbook; Robie and Hemingway, 1995). The potential gives the forces, and no DFT is run. Our own scripts relax the crystal, and find the force constants and frequencies at the calculated wavevectors. phonopy interpolates, and the scripts sum over its modes.", "caveats": ["The ground state's runs didn't search the filling of the open d or f shell, so a state of lower energy, perhaps with a gap, may have been missed."]}, "notes": ["Dispersion: every mode's frequency in cm⁻¹ along three lines from Γ, in the reciprocal axes of the conventional cell, up to the wave that doubles the primitive cell. A point with * is interpolated."], "structure": {"cell": {"a": 6.617, "b": 6.665, "c": 8.522, "beta": 107.71}, "sites": [["K", "2a", 0.2359, 0, 0.4363], ["Eu", "2a", 0.2657, 0.9743, 0.9426], ["Ge", "2a", 0.2807, 0.5188, 0.1831], ["S", "2a", 0.0742, 0.5726, 0.9283], ["S", "2a", 0.0844, 0.5243, 0.3478], ["S", "2a", 0.4739, 0.2568, 0.7704], ["S", "2a", 0.4786, 0.246, 0.212]], "relaxed_in": "r²SCAN+rVV10", "starting_structure": "a measured one from the Crystallography Open Database"}, "values": {"has_no_imaginary_phonon_by_a_learned_potential": true, "lowest_optical_phonon_at_Γ_(negative_if_imaginary)_by_a_learned_potential_in_cm⁻¹": 54, "highest_phonon_at_Γ_without_the_LO_shift_by_a_learned_potential_in_cm⁻¹": 383, "lowest_phonon_among_the_waves_that_double_the_cell_(negative_if_imaginary)_by_a_learned_potential_in_cm⁻¹": 17, "most_imaginary_phonon_(negative_or_0_if_there_is_none)_by_a_learned_potential_in_cm⁻¹": 0, "top_of_the_phonon_spectrum_by_a_learned_potential_in_cm⁻¹": 389, "mean_phonon_frequency_by_a_learned_potential_in_cm⁻¹": 165, "ratio_of_the_lowest_phonon_gap's_upper_edge_to_its_lower_(1_if_there_is_no_gap)_by_a_learned_potential": 1.08, "zero-point_energy_by_a_learned_potential_in_meV_per_atom": 30.6, "vibrational_entropy_at_298_K_by_a_learned_potential_in_J/(K·mol_of_atoms)": 37.2, "harmonic_heat_capacity_at_298_K_by_a_learned_potential_in_J/(K·mol_of_atoms)": 23.3}, "notes_on_the_results": {"notes": ["Harmonic phonons in the learned potential PET-OMat, which learned PBE, from moving each atom in a supercell at least 17 Å across. The potential itself relaxed the crystal, to 27.48 Å³ per atom, and every value here is for that structure, which DFT didn't relax. PET-OMat takes no spins as input, and learned mostly from parallel ones.", "Stability: no mode is imaginary at the wavevectors that were calculated, and the interpolation finds none between them, though it can miss a weak instability to a uniform strain.", "At Γ the optical modes are at 54, 57, 61, 66, 66, 68, 72, 81, 87, 89, 99, 101, 101, 103, 107, 110, 117, 123, 127, 144, 155, 163, 169, 178, 181, 201, 201, 204, 205, 216, 219, 342, 344, 351, 351, 361, 362, 380 and 383 cm⁻¹. The whole spectrum's top is 389 cm⁻¹.", "On the zone's boundary, where a wave doubles the cell, the lowest mode at each point is 17 cm⁻¹ at q = (0, 0, 1/2), 33 cm⁻¹ at q = (0, 1/2, 0), 36 cm⁻¹ at q = (1/2, 0, 1/2), 37 cm⁻¹ at q = (0, 1/2, 1/2), 42 cm⁻¹ at q = (1/2, 1/2, 0), 42 cm⁻¹ at q = (1/2, 0, 0) and 43 cm⁻¹ at q = (1/2, 1/2, 1/2). The softest has 46% of its kinetic energy on Eu, 34% on S and 19% on Ge, and moves the atoms mostly along b. Here q is in the reciprocal axes of the conventional cell.", "Branches, with each element's share of their kinetic energy: 28 from 0 to 181 cm⁻¹ (45% S, 21% K, 21% Eu, 13% Ge); 6 from 196 to 219 cm⁻¹ (89% S); 4 from 341 to 352 cm⁻¹ (84% S, 16% Ge); 2 from 361 to 365 cm⁻¹ (68% S, 32% Ge); 2 from 380 to 389 cm⁻¹ (66% S, 33% Ge). The widest gap between them spans 122 cm⁻¹. The lowest gap runs from 181 to 196 cm⁻¹, and the frequency of its upper edge is 1.08 times that of its lower edge.", "The mean frequency is 165 cm⁻¹. By element it is 76 for K, 81 for Eu, 191 for Ge and 201 for S. At 298 K the root-mean-square displacement along one axis, averaged over all directions, is 0.210 Å for K, 0.136 Å for Eu, 0.128 Å for Ge and 0.149 Å for S.", "The zero-point energy is 30.6 meV per atom, and the vibrational free energy, with it, is −32 meV per atom at 298 K, −178 at 600 K and −430 at 1000 K. At 298 K the entropy is 37.2 and the heat capacity at constant volume 23.3 J/(K·mol of atoms), which is 93% of 3R. These leave out anharmonicity, thermal expansion and any part of the electrons or spins.", "Along (ζ, 0, 0), ζ = 0: 0 (×3), 54, 57, 61, 66, 66, 68, 72, 81, 87, 89, 99, 101, 101, 103, 107, 110, 117, 123, 127, 144, 155, 163, 169, 178, 181, 201, 201, 204, 205, 216, 219, 342, 344, 351, 351, 361, 362, 380, 383; ζ = 1/4*: 23, 24, 41, 56, 58, 59, 63, 65, 66, 73, 80, 86, 89, 95, 98, 102, 104, 107, 113, 116, 123, 126, 146, 156, 164, 167, 178, 181, 197, 203, 205, 208, 214, 219, 343, 344, 350, 351, 361, 362, 381, 385; ζ = 1/2: 42, 43, 44, 48, 57, 61, 66, 66, 67, 69, 82, 85, 88, 93, 99, 102, 104, 107, 111, 113, 120, 129, 147, 157, 165, 165, 179, 181, 196, 203, 207, 210, 213, 219, 343, 344, 350, 351, 361, 361, 382, 387.", "Along (0, ζ, 0), ζ = 0: as above; ζ = 1/4*: 16, 22, 31, 52, 58, 59, 61, 63, 69, 70, 81, 84, 89, 98, 101, 104, 107, 109, 114, 118, 126, 132, 147, 157, 166, 172, 176, 180, 200, 200, 204, 205, 215, 217, 341, 342, 351, 351, 362, 363, 381, 383; ζ = 1/2: 33 (×2), 42 (×2), 56 (×2), 61 (×2), 68 (×2), 82 (×2), 95 (×2), 103 (×2), 111 (×2), 119 (×2), 133 (×2), 157 (×2), 172 (×2), 177 (×2), 196 (×2), 207 (×2), 214 (×2), 341 (×2), 352 (×2), 364 (×2), 383 (×2).", "Along (0, 0, ζ), ζ = 0: as above; ζ = 1/4*: 11, 14, 27, 52, 55, 64, 67, 68, 68, 74, 82, 85, 89, 97, 99, 102, 103, 106, 111, 116, 122, 127, 145, 155, 164, 170, 177, 180, 199, 203, 204, 206, 215, 218, 343, 344, 351, 351, 361, 363, 380, 384; ζ = 1/2: 17, 21, 40, 50, 52, 65, 69 (×2), 70, 76, 83 (×2), 90, 94, 96, 102, 103, 106, 111, 116, 121, 127, 145, 155, 165, 171, 176, 179, 198, 204, 205, 209, 212, 218, 343, 344, 351, 351, 361, 364, 381, 384."]}, "run_times": {"this_calculation": ["The learned potential PET-OMat, relaxation, and finite-displacement phonons in a supercell (224 atoms, 84 displacements): 46 s on 4 vCPUs (AMD EPYC).", "phonopy, phonon spectrum and thermal properties from given force constants (14 atoms): 1 s on 4 vCPUs (AMD EPYC).", "phonopy, phonon dispersion from given force constants (14 atoms): 2 s on 4 vCPUs (AMD EPYC).", "Together these used 3.3 vCPU-minutes."]}}